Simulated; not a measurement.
{"formula": "Tb2Ti2O7", "space_group": "Fd-3m", "property": "large polarons", "method": {"name": "r²SCAN, by Fröhlich's model and Feynman's solution of it, from the band masses, the Born charges and the vibrations at Γ", "program": "our DFT code", "known_error": "In our tests on six simple semiconductors and halides, the electrons' coupling lay within 20% of the value that follows from measurements in five (listed by Devreese, arXiv:cond-mat/0004497) and was half of it in CuCl (whose measured phonon we took from memory), and holes, edges of d or f bands and compounds of Pb, Bi or Po weren't tested; none of those tests used our PAW files with 4f in the core."}, "notes": ["With 4f held in the core, the band edges are those of the other electrons, and the real crystal may have a 4f level between them.", "Masses are in electron masses, at the polar phonons' energy from each band edge, and α is the Fröhlich coupling. The model leaves out short-range forces, which can trap a carrier whatever its α.", "The remaining notes are on the crystal's structure and ground state.", "A real form can lie above another if it is made at high pressure or temperature. DFT can also misrank two forms, as r²SCAN puts rutile above anatase, and hcp Co above bcc.", "Tb is calculated as trivalent, with its 4f electrons held in the core, so their moment and levels are left out. Its PAW file is pslibrary's, regenerated with an added f projector that was set by agreement with VASP.", "Tb's filled 4f level can really lie above the anions' bands, and narrow the gap greatly.", "The gap in r²SCAN is usually too narrow, unless a real 4f level lies inside it."], "caution": "Some of these results are doubtful; see the notes after them.", "values": {"electron_frohlich_coupling": 2.48, "electron_polaron_binding_meV": 201, "electron_polaron_mass_m_e": 2.2, "hole_frohlich_coupling": null, "hole_polaron_binding_meV": null, "hole_polaron_mass_m_e": null, "mean_longitudinal_polar_phonon_meV": 78}, "structure": {"origin_choice": 2, "cell": {"a": 10.119}, "sites": [["Tb", "16c", 0, 0, 0], ["Ti", "16d", 0.5, 0.5, 0.5], ["O", "8a", 0.125, 0.125, 0.125], ["O", "48f", 0.4208, 0.125, 0.125]], "relaxed_in": "r²SCAN", "starting_structure": "a calculated one from the Materials Project"}, "ground_state": {"method": "r²SCAN", "program": "our DFT code", "energy_above_hull_meV_per_atom": 16, "magnetic_order_without_4f_moments": "none"}, "notes_on_the_results": {"notes": ["ε∞ is 5.44 and ε₀ is 251, and 1/ε∞ − 1/ε₀, as a mean over directions, is 0.180. The longitudinal polar modes that screen most lie between 54 and 89 meV.", "Electrons, at Γ: the conductivity mass is 1.3, and α uses ⟨√m⟩² = 1.1, over 2 bands. Summed over the polar modes, α is 2.48, and with a mean phonon of 78 meV the length √(ħ/2mω) is 6.8 Å. The polaron is bound by 201 meV, and its mass is 2.2. The bands' mixing, which is left out, would make the polaron heavier.", "Holes, at X: the conductivity mass is 1.4, and α uses ⟨√m⟩² = 1.4, over 2 bands. Summed over the polar modes, α is 2.82, and with a mean phonon of 78 meV the length √(ħ/2mω) is 6.0 Å. The polaron is bound by 229 meV, and its mass is 2.5. The bands' mixing, which is left out, would make the polaron heavier. By direction and band, the masses run from about 0.69 to 2.9 or more, so one mass stands for them only roughly. The band is no ellipsoid, and by a rough estimate its warping could change the polaron's mass by over a fifth. None of these numbers for the holes counts as a value, since in r²SCAN another valley at Γ, or a flat stretch of the band, lies within 0.05 eV of their edge, and the model leaves that out.", "Each band within 0.12 eV of an edge is calculated out to 0.4 Å⁻¹ from it, and interpolated smoothly between the calculated directions. The conductivity mass is from the carriers' mean squared speed in those bands, by Boltzmann's weights. Their kT is set to two fifths of the phonons' energy, so that a parabolic band's current would be carried at that energy.", "For the coupling and the range of masses, a band is taken as a parabola in each direction, which understates α and the polaron's mass where it flattens further out. Where it doesn't reach the phonons' energy, the parabola is fitted where it comes nearest to that, and is rough. In the coupling, a split-off band counts by its Boltzmann factor at 300 K, or is left out if it's over 0.04 eV away and flat in some direction. A polaron's mass is the conductivity mass times the factor that Feynman's whole solution gives for the ellipsoid that best fits its band.", "The lowest vibration at Γ, at 16 cm⁻¹, is too near zero to tell whether the crystal would distort.", "The remaining notes are on the crystal's structure and ground state.", "The crystal lies 16 meV per atom above another structure of this formula, one from the Materials Project in space group P2_1."]}, "run_times": {"this_property": ["Our DFT code, r²SCAN DFPT Γ-point phonons, permittivity and Born charges with their ground state (22 atoms, 4×4×4 k-mesh, 6×6×6 k-mesh for the field's response in a reduced basis): 5.5 min on 16 vCPUs (AMD EPYC).", "Our DFT code, r²SCAN single point with band energies, 2 runs (22 atoms, 4×4×4 k-mesh): 9 s (bands at 49 k-points) and 10 s (bands at 56 k-points) on 16 vCPUs (AMD EPYC).", "Our DFT code, r²SCAN single point with band energies, 2 runs (22 atoms, 4×4×4 k-mesh, bands at 2 k-points): 9 to 13 s each on 4 vCPUs (AMD EPYC).", "Together these used 95 vCPU-minutes."]}}